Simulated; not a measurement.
{"series": "Responses to fields and strains: Hf0.5Zr0.5O2 with 2n Gd on cation sites and n anion vacancies, in a cell of 32 formula units, stress-free", "what_changes": "the number n", "about": "These values are gathered from the members' own records, and the series may have further members that aren't given here. A pair of members is compared in the methods that have both. The methods disagree on it if two put it in opposite orders, each by more than any stated margin, and it's otherwise too close to tell if one is within that margin. Signs are counted likewise. A percentage is null where the mean size is within the margin. Agreement between methods doesn't show that they're right.", "quantities": [{"quantity": "the polar phase's mean static permittivity", "methods_and_checks": ["DFT, for one domain at 0 K, from structures that the learned potential PET-MAD proposed. Each functional has its own relaxations. Against measurements, the static permittivity of stress-free cells in r²SCAN+rVV10 had errors of −31 to +145% (8 values) in HfO2 and its alloys and −11 to +27% (6 values) in ZrO2 and its alloys."], "members": [{"member": "n = 0 (Hf16Zr16O64)", "r²SCAN+rVV10": 22.9, "r²SCAN": 23.6, "PBEsol": 24.2, "LDA": 22.7, "HSE06": 22.7}, {"member": "n = 1 (Hf15Zr15Gd2O63)", "r²SCAN+rVV10": 23.1, "r²SCAN": 23.8, "PBEsol": 24.4, "LDA": 23.0, "HSE06": 23.0}, {"member": "n = 2 (Hf14Zr14Gd4O62)", "r²SCAN+rVV10": 24.2, "r²SCAN": 24.8, "PBEsol": 25.8, "LDA": 24.7, "HSE06": 24.2}, {"member": "n = 3 (Hf13Zr13Gd6O61)", "note": "In every method the polar cell lies 31 to 33% of the way from the pure phase to the antipolar phase, so its piezoelectric constants can be far from an undistorted one's. Of two searches for the stress-free polar phase, before any neutral vacancy was added, the less distorted cell was kept, which lay 33% of the way to another phase or variant. The other, at 38%, was 24 meV per formula unit lower in r²SCAN+rVV10.", "r²SCAN+rVV10": 26.0, "r²SCAN": 25.4, "PBEsol": 26.9, "HSE06": 24.4}], "agreement": {"margin": 0.2, "all methods": {"on_each_member's_sign": {"agree": 4, "disagree": 0}, "on_each_pair's_order": {"agree": 4, "disagree": 0, "too_close_to_tell": 2}}, "r²SCAN against r²SCAN+rVV10": {"on_each_member's_sign": {"agree": 4, "disagree": 0}, "on_each_pair's_order": {"agree": 5, "disagree": 0, "too_close_to_tell": 1}, "mean_difference": 0.35, "mean_absolute_difference_as_percent_of_the_mean_size": 2.7, "mean_absolute_difference_in_changes_between_members_as_percent_of_their_mean_size": 38.5}, "PBEsol against r²SCAN+rVV10": {"on_each_member's_sign": {"agree": 4, "disagree": 0}, "on_each_pair's_order": {"agree": 5, "disagree": 0, "too_close_to_tell": 1}, "mean_difference": 1.27, "mean_absolute_difference_as_percent_of_the_mean_size": 5.3, "mean_absolute_difference_in_changes_between_members_as_percent_of_their_mean_size": 20.2}, "HSE06 against r²SCAN+rVV10": {"on_each_member's_sign": {"agree": 4, "disagree": 0}, "on_each_pair's_order": {"agree": 4, "disagree": 0, "too_close_to_tell": 2}, "mean_difference": -0.475, "mean_absolute_difference_as_percent_of_the_mean_size": 2.0, "mean_absolute_difference_in_changes_between_members_as_percent_of_their_mean_size": 47.1}, "LDA against r²SCAN+rVV10": {"on_each_member's_sign": {"agree": 3, "disagree": 0}, "on_each_pair's_order": {"agree": 2, "disagree": 0, "too_close_to_tell": 1}, "mean_difference": 0.0667, "mean_absolute_difference_as_percent_of_the_mean_size": 1.1, "mean_absolute_difference_in_changes_between_members_as_percent_of_their_mean_size": 53.8}}}, {"quantity": "the polar phase's e33, in C/m²", "methods_and_checks": ["DFT, for one domain at 0 K, from structures that the learned potential PET-MAD proposed. Each functional has its own relaxations. Signs are for an axis along the polarisation, as counted from the fluorite structure. This quantity wasn't checked against measurements in HfO2 or ZrO2."], "members": [{"member": "n = 0 (Hf16Zr16O64)", "r²SCAN+rVV10": -1.52, "r²SCAN": -1.37, "PBEsol": -1.44, "LDA": -1.61, "HSE06": -1.35}, {"member": "n = 1 (Hf15Zr15Gd2O63)", "r²SCAN+rVV10": -1.52, "r²SCAN": -1.34, "PBEsol": -1.4, "LDA": -1.6, "HSE06": -1.27}, {"member": "n = 2 (Hf14Zr14Gd4O62)", "r²SCAN": -0.67, "PBEsol": -0.72, "LDA": -0.92, "HSE06": -0.58}, {"member": "n = 3 (Hf13Zr13Gd6O61)", "note": "In every method the polar cell lies 31 to 33% of the way from the pure phase to the antipolar phase, so its piezoelectric constants can be far from an undistorted one's. Of two searches for the stress-free polar phase, before any neutral vacancy was added, the less distorted cell was kept, which lay 33% of the way to another phase or variant. The other, at 38%, was 24 meV per formula unit lower in r²SCAN+rVV10.", "r²SCAN": -0.45, "PBEsol": -0.38, "HSE06": -0.39}]}, {"quantity": "the polar phase's d33 with its plane clamped, in pm/V", "methods_and_checks": ["DFT, for one domain at 0 K, from structures that the learned potential PET-MAD proposed. Each functional has its own relaxations. Signs are for an axis along the polarisation, as counted from the fluorite structure. This quantity wasn't checked against measurements in HfO2 or ZrO2."], "members": [{"member": "n = 0 (Hf16Zr16O64)", "r²SCAN+rVV10": -3.88, "r²SCAN": -3.48, "PBEsol": -3.82, "LDA": -4.16, "HSE06": -3.32}, {"member": "n = 1 (Hf15Zr15Gd2O63)", "r²SCAN+rVV10": -4.16, "r²SCAN": -3.61, "PBEsol": -3.93, "LDA": -4.36, "HSE06": -3.31}, {"member": "n = 2 (Hf14Zr14Gd4O62)", "r²SCAN": -1.6, "PBEsol": -1.77, "LDA": -2.3, "HSE06": -1.32}, {"member": "n = 3 (Hf13Zr13Gd6O61)", "note": "In every method the polar cell lies 31 to 33% of the way from the pure phase to the antipolar phase, so its piezoelectric constants can be far from an undistorted one's. Of two searches for the stress-free polar phase, before any neutral vacancy was added, the less distorted cell was kept, which lay 33% of the way to another phase or variant. The other, at 38%, was 24 meV per formula unit lower in r²SCAN+rVV10.", "r²SCAN": -1.16, "PBEsol": -0.91, "HSE06": -0.95}]}, {"quantity": "the tetragonal phase's mean static permittivity", "methods_and_checks": ["DFT, for one domain at 0 K, from structures that the learned potential PET-MAD proposed. Each functional has its own relaxations. Against measurements, the static permittivity of stress-free cells in r²SCAN+rVV10 had errors of −31 to +145% (8 values) in HfO2 and its alloys and −11 to +27% (6 values) in ZrO2 and its alloys."], "members": [{"member": "n = 0 (Hf16Zr16O64)", "r²SCAN+rVV10": 60.2, "r²SCAN": 77.3, "PBEsol": 63.4, "LDA": 46.2, "HSE06": 62.9}, {"member": "n = 1 (Hf15Zr15Gd2O63)", "note": "In r²SCAN+rVV10, r²SCAN and HSE06 the tetragonal cell has distorted with the cell's own period, and only 53 to 76% of the Hf and Zr that could have eight bonds keep them. That can halve its permittivity. The other methods are in a less distorted form. In r²SCAN+rVV10 the tetragonal cell would deform if it were wholly free, so its permittivity is only that of a held cell. The other methods weren't tested for that. The tetragonal phase's atoms moved further after its cell was relaxed, which leaves a stress of 0.5 GPa in r²SCAN+rVV10.", "PBEsol": 52.4, "LDA": 42.6, "HSE06": 35.6}, {"member": "n = 2 (Hf14Zr14Gd4O62)", "note": "In r²SCAN+rVV10 it's nearer to the cubic phase than to the tetragonal one. In every method the tetragonal cell has distorted with the cell's own period, and only 62% of the Hf and Zr that could have eight bonds keep them. That can halve its permittivity.", "r²SCAN+rVV10": 30.0, "r²SCAN": 33.1, "PBEsol": 32.3, "LDA": 28.4, "HSE06": 30.3}, {"member": "n = 3 (Hf13Zr13Gd6O61)", "note": "In r²SCAN+rVV10 it's nearer to the cubic phase than to the tetragonal one. In every method the tetragonal cell has distorted with the cell's own period, and only 43 to 62% of the Hf and Zr that could have eight bonds keep them. That can halve its permittivity.", "r²SCAN+rVV10": 30.1, "r²SCAN": 31.7, "PBEsol": 31.1, "LDA": 29.1, "HSE06": 29.3}]}, {"quantity": "the monoclinic phase's mean static permittivity", "methods_and_checks": ["DFT, for one domain at 0 K, from structures that the learned potential PET-MAD proposed. Each functional has its own relaxations. Against measurements, the static permittivity of stress-free cells in r²SCAN+rVV10 had errors of −31 to +145% (8 values) in HfO2 and its alloys and −11 to +27% (6 values) in ZrO2 and its alloys."], "members": [{"member": "n = 0 (Hf16Zr16O64)", "r²SCAN+rVV10": 18.5, "r²SCAN": 18.8, "PBEsol": 19.4, "LDA": 18.5, "HSE06": 18.1}, {"member": "n = 1 (Hf15Zr15Gd2O63)", "r²SCAN+rVV10": 18.2, "r²SCAN": 18.7, "PBEsol": 19.1, "LDA": 18.2, "HSE06": 18.0}, {"member": "n = 2 (Hf14Zr14Gd4O62)", "r²SCAN+rVV10": 18.4, "r²SCAN": 18.9, "PBEsol": 19.3, "LDA": 18.3, "HSE06": 18.2}, {"member": "n = 3 (Hf13Zr13Gd6O61)", "r²SCAN+rVV10": 18.0, "r²SCAN": 18.4, "PBEsol": 18.8, "LDA": 17.8, "HSE06": 17.8}], "agreement": {"margin": 0.2, "all methods": {"on_each_member's_sign": {"agree": 4, "disagree": 0}, "on_each_pair's_order": {"agree": 2, "disagree": 0, "too_close_to_tell": 4}}, "r²SCAN against r²SCAN+rVV10": {"on_each_member's_sign": {"agree": 4, "disagree": 0}, "on_each_pair's_order": {"agree": 2, "disagree": 0, "too_close_to_tell": 4}, "mean_difference": 0.425, "mean_absolute_difference_as_percent_of_the_mean_size": 2.3, "mean_absolute_difference_in_changes_between_members_as_percent_of_their_mean_size": 41.2}, "PBEsol against r²SCAN+rVV10": {"on_each_member's_sign": {"agree": 4, "disagree": 0}, "on_each_pair's_order": {"agree": 3, "disagree": 0, "too_close_to_tell": 3}, "mean_difference": 0.875, "mean_absolute_difference_as_percent_of_the_mean_size": 4.8, "mean_absolute_difference_in_changes_between_members_as_percent_of_their_mean_size": 17.6}, "LDA against r²SCAN+rVV10": {"on_each_member's_sign": {"agree": 4, "disagree": 0}, "on_each_pair's_order": {"agree": 3, "disagree": 0, "too_close_to_tell": 3}, "mean_difference": -0.075, "mean_absolute_difference_as_percent_of_the_mean_size": 0.4, "mean_absolute_difference_in_changes_between_members_as_percent_of_their_mean_size": 41.2}, "HSE06 against r²SCAN+rVV10": {"on_each_member's_sign": {"agree": 4, "disagree": 0}, "on_each_pair's_order": {"agree": 2, "disagree": 0, "too_close_to_tell": 4}, "mean_difference": -0.25, "mean_absolute_difference_as_percent_of_the_mean_size": 1.4, "mean_absolute_difference_in_changes_between_members_as_percent_of_their_mean_size": 35.3}}}]}